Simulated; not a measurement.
{"subject": "A step of wet etching: the Si–Si bond of SiH₂F–SiH₃, attacked in water by ClO⁻, as an oxidant, with 3 further water molecules", "context": "The cluster is a free molecule that stands for one site of silicon, with no lattice to hold it. The etchant is met in alkaline hypochlorite. Clusters and etchants are crossed systematically, so this needn't be a workable etch, and one step's rate isn't a film's etch rate.", "cluster_smiles": "F[SiH2:1][SiH3:2]", "etchant_smiles": "[O-:3][Cl:4]", "numbered_atoms": "1 is the centre, 2 leaves it, and 3 or an atom like it attacks, and parts from 4. Protons on N, O, S and halogens are free to move, so the names are of the starting forms.", "total_charge": -1, "method": {"search": "A learned potential (OrbMol-v2), with a correction for the solvent that we fitted to DFT, searched at random for the complexes, intermediates and saddles, with protons passing directly or by way of the other molecules. It kept only paths on which the named etchant breaks the named bond, though a water may bind the centre too, and which leave the cluster's other bonds whole. So an attack by another of the molecules, on another bond or on a capping group may be faster. Most of that search ran on a quicker network that we taught to copy the potential, which then refined the lowest. All structures are closed shells, so no path by way of radicals, or of the solid's own electrons and holes, was searched.", "structures_and_vibrations": "B3LYP-D4 in PySCF, in a C-PCM continuum of water with SMD's radii (but at least 2 Å for metals), then converged the lowest candidates, followed each saddle downhill to both its ends by relaxations in short steps, and gave the vibrations, by differences of its forces. Its basis is def2-SVP on H to F, and def2-TZVP on heavier atoms without the main groups' f functions, with diffuse functions on N, chalcogens and halogens. Every structure, vibration and energy here is from DFT or beyond. ", "energies": "Final energies are single points by PySCF, in the def2-TZVPD basis with density fitting, in SMD's continuum of water at 25 °C, with SMD18's radii for Br and I and at least 2 Å for each metal. Elements past Kr have def2's scalar-relativistic core potentials, and there is no other relativity, no spin–orbit coupling and no counterpoise correction. The second continuum is C-PCM, with 1.2 times the van der Waals radii (1.32 Å for H, and at least 2.4 Å for metals) and no surface tensions. The values in a vacuum are on the same structures. There most ions with two or more negative charges don't bind their last electrons, which only the basis holds in. CCSD(T) is a composite estimate of its basis limit in a vacuum, with ωB97M-V's solvation energy added: Hartree–Fock in quadruple zeta, MP2's correlation extrapolated from triple and quadruple zeta (both by PySCF), and Psi4's DLPNO-CCSD(T) less its local MP2 in triple zeta, with its normal cut-offs, but for a tight one on pairs and looser ones on triples. The bases are jun-cc-pV(n+d)Z for H, B to F and Al to Cl, cc-pwCVnZ for the d block, and aug-cc-pwCVnZ less its highest diffuse shell for the heavier p block, with core potentials from Cu on. The d block's outer cores and the heavier p block's d shells are correlated, and other cores are frozen. On 14 small reactions of ours, the local approximation was 0.014 eV (0.6% of their mean size) from canonical CCSD(T) on average, and at most 0.04 eV (3%), and bound every complex a little too weakly.", "charges_and_bond_orders": "Charges, Wiberg's bond orders (both in intrinsic atomic orbitals) and frontier levels are ωB97M-V's in SMD. Atoms are numbered by their lines in that point's own structure, and angles are in degrees.", "free_energies": "A free energy adds to each method's energy the zero-point and thermal terms of a rigid rotor and harmonic oscillator, with Grimme's free-rotor entropy for soft modes, at 1 mol/L. Each state is the lowest arrangement that was found for it, with no symmetry number or entropy of conformers, so values are for one bond. Changes of conformer and of hydrogen bonds, the moves of protons away from an intermediate's centre or within the reactants' and products' complexes, and a metal's uptake of water are all taken to be fast.", "barriers_and_rates": "The barrier is the largest rise in free energy along the path, from the separate reactants, their complex, or any intermediate that is reached before that rise's top. B3LYP-D4, with estimated thermal terms, judges which minima off the path are so reached. But where such a minimum seemed deep enough to raise the barrier, and its way in lay within about 30 kJ/mol of that top, ωB97M-V at 25 °C settles it for all methods. Every method's barrier is along the path that is lowest by ωB97M-V, which needn't be its own lowest. Rates are Eyring's, with no tunnelling or recrossing. The continuum is that of pure water at 25 °C at every temperature, which is a rough stand-in for a hot or concentrated bath, and its own entropy is counted in the energy. Bringing molecules together costs a gas's entropy here, so a barrier from the separate reactants probably grows too fast with temperature, by roughly 15 kJ/mol in 100 K, and these rates give no reliable activation energy."}, "known_errors": "These calculations missed their check against measurements, in every method. On 31 measured rates of molecules in water, ωB97M-V's barriers are 13 kJ/mol (17%) off on average, which is over a hundredfold in rate. It orders 49 of 53 clearly different pairs of molecules' rates rightly, but its differences are about as far off as the measured ones are large. Against 19 etch rates of Si, Ge and their compounds, each taken as one site's barrier, it's 27 kJ/mol (30%) off, and orders only 16 of 21 clear pairs rightly, so it doesn't predict selectivities. Its 22 activation energies are 30 kJ/mol (51%) too low on average. No molecule tested an oxidation, fluoride's attack on Si, or any bond of Si or Ge but Si–O, and nothing tested HfO₂, ZrO₂, a low-k film or any III–V compound but AlN. For Si–Si and Si–H bonds, ωB97M-V's barriers are 4 kJ/mol (5%) off on average against five etch rates of silicon, in baths with no oxidant. The products' complex is the lowest oxidised form that was found, which may lie further steps beyond the last saddle. The search sought only the transfer of the oxidant's O, and not of its Cl, which may be much faster. In our own tests, three new searches in place of the one, with an earlier and less thorough way of following them up, moved 102 barriers by 4 kJ/mol (6%) on average, 13 of them by over 10, and by at most 26. Converging and vibrating the structures again in a triple-zeta basis on every atom moved 21 smaller cases' barriers by 1.2 kJ/mol (1.4%) on average, and by at most 4. The forces leave out the grid's response. Adding it, on a finer grid, moved 34 structures' free energies by 0.3 kJ/mol on average (0.4% of a typical barrier), and by at most 3.", "separate_reactants": {"about": "The zero of every level is the cluster alone at 1 mol/L, and the etchant together with its waters at 1 mol/L, each in the continuum.", "cluster": {"centre": "Si2", "centre's_charge": 0.93, "centre's_neighbours": [{"atoms": "Si2–Si3", "group": "SiH₃, which leaves", "length_ang": 2.348, "bond_order": 0.98, "charge": 0.37}, {"atoms": "Si2–F1", "group": "F", "length_ang": 1.64, "bond_order": 0.6, "charge": -0.6, "hydrogen_bonds_accepted": 0, "angle_from_the_leaving_atom": 109}, {"atoms": "Si2–H4", "group": "H", "length_ang": 1.483, "bond_order": 0.92, "charge": -0.16, "angle_from_the_leaving_atom": 113}, {"atoms": "Si2–H5", "group": "H", "length_ang": 1.483, "bond_order": 0.92, "charge": -0.16, "angle_from_the_leaving_atom": 113}], "highest_filled_eV": -10.294, "lowest_empty_eV": 0.876}, "etchant_with_its_waters": {"molecules": "OCl⁻ + 3 H₂O", "highest_filled_eV": -9.177, "imaginary_modes_counted_as_real_per_cm": ["35i"]}}, "mechanism": "oxidation in several steps", "lowest_path_found": [{"point": "the reactants' complex", "molecules": "Si₂H₅F + OCl⁻ + 3 H₂O", "free_energy_at_25_C_kJ_per_mol": {"ωB97M-V": 35.1, "PBE0-D3(BJ)": 38.6, "r²SCAN-D4": 34.8, "LC-ωPBE-D3(BJ)": 38.5, "CCSD(T)": 43.2, "ωB97M-V in C-PCM": 33.0}, "energy_without_thermal_terms_by_ωB97M-V_kJ_per_mol": -28.1, "centre": "Si2", "centre's_charge": 0.9, "centre's_neighbours": [{"atoms": "Si2–Si3", "group": "SiH₃, which leaves", "length_ang": 2.342, "bond_order": 0.98, "charge": 0.34}, {"atoms": "Si2–F1", "group": "F", "length_ang": 1.674, "bond_order": 0.53, "charge": -0.63, "hydrogen_bonds_accepted": 0, "angle_from_the_leaving_atom": 104}, {"atoms": "Si2–H9", "group": "H", "length_ang": 1.479, "bond_order": 0.92, "charge": -0.17, "angle_from_the_leaving_atom": 116}, {"atoms": "Si2–H10", "group": "H", "length_ang": 1.476, "bond_order": 0.92, "charge": -0.17, "angle_from_the_leaving_atom": 118}]}, {"point": "held point 1", "what": "No lower saddle was found for this part, in which Si2–O4 forms. In its place this is the structure relaxed with Si2–O4 held apart, from which DFT falls to the bonded side when it's let go.", "force_left_on_that_bond_eV_per_ang": 0.15, "free_energy_at_25_C_kJ_per_mol": {"ωB97M-V": 40.7, "PBE0-D3(BJ)": 41.6, "r²SCAN-D4": 38.3, "LC-ωPBE-D3(BJ)": 45.3, "CCSD(T)": 44.6, "ωB97M-V in C-PCM": 37.3}, "energy_without_thermal_terms_by_ωB97M-V_kJ_per_mol": -21.2, "centre": "Si2", "centre's_charge": 0.91, "centre's_neighbours": [{"atoms": "Si2–Si3", "group": "SiH₃, which leaves", "length_ang": 2.352, "bond_order": 0.98, "charge": 0.38}, {"atoms": "Si2–F1", "group": "F", "length_ang": 1.648, "bond_order": 0.59, "charge": -0.59, "hydrogen_bonds_accepted": 0, "angle_from_the_leaving_atom": 109}, {"atoms": "Si2–O4", "group": "O(Cl)", "length_ang": 3.365, "bond_order": 0, "charge": -0.76, "hydrogen_bonds_accepted": 2, "angle_from_the_leaving_atom": 58}, {"atoms": "Si2–H9", "group": "H", "length_ang": 1.485, "bond_order": 0.92, "charge": -0.16, "angle_from_the_leaving_atom": 113}, {"atoms": "Si2–H10", "group": "H", "length_ang": 1.481, "bond_order": 0.92, "charge": -0.16, "angle_from_the_leaving_atom": 115}]}, {"point": "intermediate 1", "what": "an adduct", "molecules": "Si₂H₅OClF⁻ + 3 H₂O", "free_energy_at_25_C_kJ_per_mol": {"ωB97M-V": -8.4, "PBE0-D3(BJ)": -3.5, "r²SCAN-D4": -10.1, "LC-ωPBE-D3(BJ)": -2.1, "CCSD(T)": -1.2, "ωB97M-V in C-PCM": -11.0}, "energy_without_thermal_terms_by_ωB97M-V_kJ_per_mol": -76.4, "centre": "Si2", "centre's_charge": 0.9, "centre's_neighbours": [{"atoms": "Si2–Si3", "group": "SiH₃, which leaves", "length_ang": 2.369, "bond_order": 0.92, "charge": 0.32}, {"atoms": "Si2–F1", "group": "F", "length_ang": 1.783, "bond_order": 0.4, "charge": -0.65, "hydrogen_bonds_accepted": 1, "angle_from_the_leaving_atom": 88}, {"atoms": "Si2–O4", "group": "O(Cl)", "length_ang": 1.876, "bond_order": 0.44, "charge": -0.73, "hydrogen_bonds_accepted": 1, "angle_from_the_leaving_atom": 85}, {"atoms": "Si2–H9", "group": "H", "length_ang": 1.486, "bond_order": 0.9, "charge": -0.2, "angle_from_the_leaving_atom": 125}, {"atoms": "Si2–H10", "group": "H", "length_ang": 1.486, "bond_order": 0.9, "charge": -0.19, "angle_from_the_leaving_atom": 120}]}, {"point": "saddle 1", "what": "Between the two ends of its descents, Si3–O4 forms, Si2–Si3 breaks and O4–Cl5 breaks.", "unstable_mode_per_cm": "380i", "that_mode_mostly_changes": ["O4–Cl5", "Si3–O4"], "free_energy_at_25_C_kJ_per_mol": {"ωB97M-V": 25.0, "PBE0-D3(BJ)": 16.9, "r²SCAN-D4": -8.6, "LC-ωPBE-D3(BJ)": 49.1, "CCSD(T)": 25.5, "ωB97M-V in C-PCM": 20.8}, "energy_without_thermal_terms_by_ωB97M-V_kJ_per_mol": -43.2, "centre": "Si2", "centre's_charge": 1.01, "centre's_neighbours": [{"atoms": "Si2–Si3", "group": "SiH₃, which leaves", "length_ang": 2.453, "bond_order": 0.72, "charge": 0.35}, {"atoms": "Si2–F1", "group": "F", "length_ang": 1.745, "bond_order": 0.44, "charge": -0.64, "hydrogen_bonds_accepted": 1, "angle_from_the_leaving_atom": 89}, {"atoms": "Si2–O4", "group": "O(Cl)", "length_ang": 1.772, "bond_order": 0.55, "charge": -0.69, "hydrogen_bonds_accepted": 1, "angle_from_the_leaving_atom": 70}, {"atoms": "Si2–H9", "group": "H", "length_ang": 1.485, "bond_order": 0.89, "charge": -0.19, "angle_from_the_leaving_atom": 118}, {"atoms": "Si2–H10", "group": "H", "length_ang": 1.486, "bond_order": 0.89, "charge": -0.2, "angle_from_the_leaving_atom": 128}], "other_changing_bonds": [{"atoms": "Si3–O4", "length_ang": 2.483, "bond_order": 0.17}, {"atoms": "O4–Cl5", "length_ang": 1.907, "bond_order": 0.77}]}, {"point": "the products' complex", "molecules": "Si₂H₇O₂F + Cl⁻ + 2 H₂O", "free_energy_at_25_C_kJ_per_mol": {"ωB97M-V": -490.7, "PBE0-D3(BJ)": -463.9, "r²SCAN-D4": -480.0, "LC-ωPBE-D3(BJ)": -477.3, "CCSD(T)": -485.7, "ωB97M-V in C-PCM": -506.5}, "energy_without_thermal_terms_by_ωB97M-V_kJ_per_mol": -571.9, "centre": "Si2", "centre's_charge": 1.4, "centre's_neighbours": [{"atoms": "Si2–Si3", "group": "SiH₃(O), which leaves", "length_ang": 3.1, "bond_order": 0, "charge": 1.03}, {"atoms": "Si2–F1", "group": "F", "length_ang": 1.706, "bond_order": 0.49, "charge": -0.65, "hydrogen_bonds_accepted": 0}, {"atoms": "Si2–O4", "group": "O(Si)", "length_ang": 1.66, "bond_order": 0.69, "charge": -1.03, "hydrogen_bonds_accepted": 0}, {"atoms": "Si2–O7", "group": "OH₂", "length_ang": 2.016, "bond_order": 0.34, "charge": -0.72, "hydrogen_bonds_accepted": 0}, {"atoms": "Si2–H9", "group": "H", "length_ang": 1.475, "bond_order": 0.86, "charge": -0.22}, {"atoms": "Si2–H10", "group": "H", "length_ang": 1.475, "bond_order": 0.86, "charge": -0.22}]}], "barrier": {"at_25_C_kJ_per_mol": {"ωB97M-V": 40.7, "PBE0-D3(BJ)": 41.6, "r²SCAN-D4": 38.3, "LC-ωPBE-D3(BJ)": 51.2, "CCSD(T)": 44.6, "ωB97M-V in C-PCM": 37.3}, "range_over_the_methods_kJ_per_mol": 13.9, "that_range_as_percent_of_ωB97M-V's_barrier": 34, "by_ωB97M-V_it_runs": "from the separate reactants to held point 1", "its_parts_by_ωB97M-V_kJ_per_mol": {"energy_in_a_vacuum": -60.1, "the_continuum": 38.9, "zero_point_energy": 9.3, "thermal_enthalpy": -2.5, "minus_T_times_entropy": 55.1}, "the_same_rise_by_the_structures'_B3LYP-D4_kJ_per_mol": 43.1}, "rates": [{"celsius": 25, "barrier_by_ωB97M-V_kJ_per_mol": 40.7, "log10_of_the_rate_per_second_with_1_mol_per_L_of_etchant": {"ωB97M-V": 5.7, "PBE0-D3(BJ)": 5.5, "r²SCAN-D4": 6.1, "LC-ωPBE-D3(BJ)": 3.8, "CCSD(T)": 5.0, "ωB97M-V in C-PCM": 6.3}, "log10_of_the_dilute_rate_constant_from_the_separate_reactants_by_ωB97M-V_L_per_mol_s": 5.7}, {"celsius": 80, "barrier_by_ωB97M-V_kJ_per_mol": 50.9, "log10_of_the_rate_per_second_with_1_mol_per_L_of_etchant": {"ωB97M-V": 5.3, "PBE0-D3(BJ)": 5.2, "r²SCAN-D4": 5.7, "LC-ωPBE-D3(BJ)": 4.1, "CCSD(T)": 4.8, "ωB97M-V in C-PCM": 5.9}}], "another_path": {"mechanism": "oxidation in several steps", "points": ["the reactants' complex", {"point": "saddle 2", "what": "Between the two ends of its descents, Si3–O4 forms.", "unstable_mode_per_cm": "54i", "that_mode_mostly_changes": ["Si3–O4"], "free_energy_at_25_C_kJ_per_mol": {"ωB97M-V": 42.1, "PBE0-D3(BJ)": 45.3, "r²SCAN-D4": 39.3, "LC-ωPBE-D3(BJ)": 48.7, "CCSD(T)": 47.5, "ωB97M-V in C-PCM": 39.7}, "energy_without_thermal_terms_by_ωB97M-V_kJ_per_mol": -23.5, "centre": "Si2", "centre's_charge": 0.89, "centre's_neighbours": [{"atoms": "Si2–Si3", "group": "SiH₃, which leaves", "length_ang": 2.339, "bond_order": 0.97, "charge": 0.4}, {"atoms": "Si2–F1", "group": "F", "length_ang": 1.639, "bond_order": 0.6, "charge": -0.6, "hydrogen_bonds_accepted": 0, "angle_from_the_leaving_atom": 116}, {"atoms": "Si2–H9", "group": "H", "length_ang": 1.487, "bond_order": 0.92, "charge": -0.17, "angle_from_the_leaving_atom": 111}, {"atoms": "Si2–H10", "group": "H", "length_ang": 1.486, "bond_order": 0.92, "charge": -0.17, "angle_from_the_leaving_atom": 111}], "other_changing_bonds": [{"atoms": "Si3–O4", "length_ang": 2.513, "bond_order": 0.11}]}, {"point": "intermediate 2", "what": "an intermediate with the bond whole", "molecules": "Si₂H₅OClF⁻ + 3 H₂O", "free_energy_at_25_C_kJ_per_mol": {"ωB97M-V": 32.2, "PBE0-D3(BJ)": 32.4, "r²SCAN-D4": 22.2, "LC-ωPBE-D3(BJ)": 44.2, "CCSD(T)": 37.7, "ωB97M-V in C-PCM": 29.5}, "energy_without_thermal_terms_by_ωB97M-V_kJ_per_mol": -34.4, "centre": "Si2", "centre's_charge": 0.81, "centre's_neighbours": [{"atoms": "Si2–Si3", "group": "SiH₃(O), which leaves", "length_ang": 2.327, "bond_order": 0.93, "charge": 0.51}, {"atoms": "Si2–F1", "group": "F", "length_ang": 1.652, "bond_order": 0.56, "charge": -0.61, "hydrogen_bonds_accepted": 0, "angle_from_the_leaving_atom": 124}, {"atoms": "Si2–H9", "group": "H", "length_ang": 1.488, "bond_order": 0.92, "charge": -0.17, "angle_from_the_leaving_atom": 108}, {"atoms": "Si2–H10", "group": "H", "length_ang": 1.488, "bond_order": 0.92, "charge": -0.17, "angle_from_the_leaving_atom": 108}]}, {"point": "saddle 3", "what": "Between the two ends of its descents, Si2–O4 forms, Si2–Si3 breaks and O4–Cl5 breaks.", "unstable_mode_per_cm": "331i", "that_mode_mostly_changes": ["O4–Cl5", "Si2–O4", "Si3–O4"], "free_energy_at_25_C_kJ_per_mol": {"ωB97M-V": 49.5, "PBE0-D3(BJ)": 40.0, "r²SCAN-D4": 15.3, "LC-ωPBE-D3(BJ)": 73.5, "CCSD(T)": 50.3, "ωB97M-V in C-PCM": 46.4}, "energy_without_thermal_terms_by_ωB97M-V_kJ_per_mol": -16.3, "centre": "Si2", "centre's_charge": 0.79, "centre's_neighbours": [{"atoms": "Si2–Si3", "group": "SiH₃(O), which leaves", "length_ang": 2.361, "bond_order": 0.82, "charge": 0.61}, {"atoms": "Si2–F1", "group": "F", "length_ang": 1.651, "bond_order": 0.55, "charge": -0.61, "hydrogen_bonds_accepted": 0, "angle_from_the_leaving_atom": 127}, {"atoms": "Si2–O4", "group": "O(Cl)(Si)", "length_ang": 2.823, "bond_order": 0.1, "charge": -0.7, "hydrogen_bonds_accepted": 2, "angle_from_the_leaving_atom": 39}, {"atoms": "Si2–H9", "group": "H", "length_ang": 1.488, "bond_order": 0.91, "charge": -0.17, "angle_from_the_leaving_atom": 106}, {"atoms": "Si2–H10", "group": "H", "length_ang": 1.487, "bond_order": 0.91, "charge": -0.17, "angle_from_the_leaving_atom": 106}], "other_changing_bonds": [{"atoms": "Si3–O4", "length_ang": 1.791, "bond_order": 0.44}, {"atoms": "O4–Cl5", "length_ang": 1.86, "bond_order": 0.83}]}, "the products' complex"], "barrier_at_25_C_kJ_per_mol": {"ωB97M-V": 49.5, "PBE0-D3(BJ)": 45.3, "r²SCAN-D4": 39.3, "LC-ωPBE-D3(BJ)": 73.5, "CCSD(T)": 50.3, "ωB97M-V in C-PCM": 46.4}}, "other_minima": [{"point": "intermediate 3", "what": "an adduct", "molecules": "Si₂H₇OF + OCl⁻ + 2 H₂O", "free_energy_at_25_C_kJ_per_mol": {"ωB97M-V": 27.2, "PBE0-D3(BJ)": 27.2, "r²SCAN-D4": 24.5, "LC-ωPBE-D3(BJ)": 28.5, "CCSD(T)": 37.6, "ωB97M-V in C-PCM": 22.3}, "energy_without_thermal_terms_by_ωB97M-V_kJ_per_mol": -45.5, "centre": "Si2", "centre's_charge": 0.91, "centre's_neighbours": [{"atoms": "Si2–Si3", "group": "SiH₃, which leaves", "length_ang": 2.354, "bond_order": 0.96, "charge": 0.32}, {"atoms": "Si2–F1", "group": "F", "length_ang": 1.74, "bond_order": 0.45, "charge": -0.67, "hydrogen_bonds_accepted": 0, "angle_from_the_leaving_atom": 92}, {"atoms": "Si2–O7", "group": "OH₂", "length_ang": 2.021, "bond_order": 0.35, "charge": -0.76, "hydrogen_bonds_accepted": 0, "angle_from_the_leaving_atom": 93}, {"atoms": "Si2–H9", "group": "H", "length_ang": 1.481, "bond_order": 0.91, "charge": -0.19, "angle_from_the_leaving_atom": 121}, {"atoms": "Si2–H10", "group": "H", "length_ang": 1.483, "bond_order": 0.9, "charge": -0.19, "angle_from_the_leaving_atom": 119}]}], "net_reaction": {"about": "That bond's reaction with the neutral reagent, between separate molecules in the continuum with no explicit water, each at 1 mol/L but for water, which is pure. The path's own products may differ from these, as by taking up water. Against eight measured equilibria, ωB97M-V's net reactions are 28 kJ/mol (109%) too favourable for the four in which HF replaces a borate's OH, and 6 (47%) off on average for the rest.", "smiles": "F[SiH2][SiH3] + OCl >> Cl + F[SiH2]O[SiH3]", "free_energy_at_25_C_kJ_per_mol": {"ωB97M-V": -451.0, "PBE0-D3(BJ)": -425.8, "r²SCAN-D4": -442.5, "LC-ωPBE-D3(BJ)": -443.0, "CCSD(T)": -455.7, "ωB97M-V in C-PCM": -456.2}, "energy_without_thermal_terms_by_ωB97M-V_kJ_per_mol": -458.4}, "other_saddles_or_held_points": {"about": "These are the structures' own B3LYP-D4 energies, with no thermal terms, above the reactants' complex. None is on the paths above.", "list": [{"between": ["intermediate 3", "an adduct"], "is_a_saddle": true, "energy_kJ_per_mol": -5.0, "changing_bonds_ang": ["Si–O 1.96", "O–H 1.25", "O–H 1.17"]}, {"between": ["the reactants' complex", "intermediate 3"], "is_a_saddle": false, "energy_kJ_per_mol": 2.3, "changing_bonds_ang": ["Si–O 3.37"]}, {"between": ["intermediate 3", "intermediate 1"], "is_a_saddle": true, "energy_kJ_per_mol": 7.4, "changing_bonds_ang": ["Si–O 3.28", "Si–O 2.98"]}]}, "starts_in_the_search": 8758, "doubts": ["Some of these results are doubtful; see the notes after them."], "series": ["Si–SiH₃, with H or F on the centre, in which what changes is the number of F groups on the centre", "SiH₂F–SiH₃ with each etchant"], "structures_ang": {"the separate cluster": ["F 0.768 0.328 -2.106", "Si 0.997 -0.154 -0.556", "Si -1.007 0.138 0.632", "H 2.106 0.674 -0.023", "H 1.417 -1.574 -0.622", "H -2.090 -0.667 0.011", "H -0.794 -0.316 2.031", "H -1.397 1.571 0.634"], "the reactants' complex": ["F -1.098 2.867 -0.952", "Si 0.066 2.009 -0.110", "Si -1.182 0.711 1.388", "O 0.068 -1.890 -1.635", "Cl -0.524 -3.489 -1.614", "O -2.069 -0.343 -1.885", "O 1.894 0.822 1.017", "O 1.867 -1.727 0.222", "H 0.839 3.119 0.488", "H 0.761 1.310 -1.210", "H -0.927 -0.739 1.203", "H -2.643 0.952 1.233", "H -0.812 1.067 2.786", "H -2.707 -0.638 -1.221", "H -1.267 -0.933 -1.756", "H 1.918 -0.144 0.762", "H 1.943 0.844 1.985", "H 1.169 -1.806 -0.516", "H 2.704 -1.992 -0.186"], "held point 1": ["F 1.578 2.001 -0.816", "Si 0.163 2.667 -0.296", "Si -1.613 1.245 -0.892", "O -0.279 -0.335 1.161", "Cl -0.709 0.085 2.747", "O -1.052 -2.688 0.371", "O 2.270 -0.501 0.671", "O 1.568 -2.878 -0.679", "H 0.097 3.986 -0.975", "H 0.320 2.879 1.161", "H -1.122 -0.031 -1.462", "H -2.573 1.043 0.217", "H -2.364 1.936 -1.985", "H -1.730 -2.540 -0.304", "H -0.822 -1.765 0.719", "H 1.297 -0.400 0.932", "H 2.429 0.250 0.079", "H 1.913 -2.053 -0.268", "H 0.631 -2.901 -0.382"], "intermediate 1": ["F 0.685 0.689 2.354", "Si 0.281 1.434 0.785", "Si -1.742 0.202 0.798", "O -0.308 2.052 -0.885", "Cl 0.666 3.269 -1.626", "O 0.810 -2.269 -0.823", "O 0.057 -0.174 -2.466", "O 1.805 -1.814 1.771", "H 1.562 0.959 0.199", "H 0.312 2.805 1.360", "H -2.517 0.186 -0.472", "H -2.634 0.785 1.842", "H -1.497 -1.213 1.188", "H -0.002 -2.778 -0.680", "H 0.529 -1.508 -1.388", "H -0.129 0.650 -1.954", "H -0.776 -0.382 -2.914", "H 1.463 -1.939 0.858", "H 1.436 -0.955 2.053"], "saddle 1": ["F -1.393 -2.102 -0.081", "Si -0.331 -1.327 1.066", "Si -1.585 0.759 0.756", "O 0.410 -0.024 2.010", "Cl 1.810 -0.453 3.232", "O 0.720 1.021 -2.201", "O 2.050 1.374 0.192", "O -0.657 -1.354 -2.707", "H -0.730 -2.208 2.194", "H 0.895 -1.767 0.352", "H -0.856 2.049 0.697", "H -2.366 0.644 -0.510", "H -2.567 0.840 1.874", "H 0.118 1.779 -2.249", "H 1.203 1.138 -1.346", "H 1.521 0.909 0.879", "H 2.905 0.917 0.182", "H -0.973 -1.672 -1.842", "H -0.174 -0.522 -2.499"], "the products' complex": ["F 1.031 -2.743 -1.621", "Si 0.828 -1.837 -0.190", "Si -0.080 0.105 -2.430", "O 0.235 -0.472 -0.926", "Cl 2.154 1.762 1.715", "O -1.816 0.160 1.868", "O 0.632 -0.882 1.575", "O -0.779 2.515 0.931", "H 2.261 -1.851 0.157", "H -0.163 -2.763 0.390", "H -1.103 -0.721 -3.118", "H -0.597 1.486 -2.271", "H 1.151 0.139 -3.259", "H -1.552 1.036 1.487", "H -2.434 -0.221 1.226", "H -0.307 -0.572 1.731", "H 1.184 -0.051 1.637", "H 0.173 2.335 1.134", "H -0.818 2.574 -0.037"], "saddle 2": ["F 0.309 1.798 0.081", "Si 0.120 1.683 -1.543", "Si -0.940 -0.255 -2.310", "O -0.238 -1.093 -0.046", "Cl -0.542 -2.764 0.040", "O 2.213 -0.793 0.901", "O 1.007 0.313 3.207", "O -1.520 0.035 1.973", "H 1.487 1.812 -2.112", "H -0.661 2.891 -1.919", "H -0.080 -1.415 -2.631", "H -1.323 0.267 -3.678", "H -2.247 -0.594 -1.701", "H 2.665 -0.135 0.352", "H 1.305 -0.903 0.484", "H 0.081 0.250 2.882", "H 1.530 -0.041 2.453", "H -2.082 -0.641 2.378", "H -1.083 -0.416 1.187"], "intermediate 2": ["F -1.981 -0.808 -0.117", "Si -1.250 -0.809 -1.598", "Si 0.912 -0.034 -1.976", "O 1.086 0.399 -0.127", "Cl 2.595 1.098 0.384", "O -0.826 2.033 1.023", "O -0.860 0.275 3.242", "O 0.753 -1.555 1.800", "H -1.303 -2.230 -2.036", "H -2.170 -0.025 -2.466", "H 0.432 -0.505 -3.407", "H 2.099 -0.934 -1.934", "H 1.194 1.370 -2.387", "H -0.134 1.501 0.563", "H -0.413 2.894 1.188", "H -0.905 0.960 2.540", "H -0.320 -0.433 2.826", "H 0.865 -0.918 1.054", "H 0.227 -2.279 1.429"], "saddle 3": ["F -1.767 -0.440 -0.957", "Si -1.098 -1.798 -0.298", "Si 0.937 -1.963 0.888", "O 1.070 -0.207 0.562", "Cl 2.572 0.688 1.197", "O 1.066 0.945 -2.051", "O -0.850 1.694 1.223", "O -0.727 2.971 -1.217", "H -2.145 -2.300 0.632", "H -0.972 -2.735 -1.446", "H 1.005 -1.910 2.376", "H 2.221 -2.384 0.260", "H 0.256 -3.391 0.814", "H 0.437 1.676 -1.868", "H 1.108 0.469 -1.196", "H -0.504 2.215 1.963", "H -0.176 0.993 1.062", "H -0.833 2.570 -0.319", "H -1.603 2.906 -1.625"], "intermediate 3": ["F -2.485 2.834 -0.401", "Si -1.287 1.635 -0.794", "Si -1.325 0.777 1.398", "O 2.386 0.409 -0.275", "Cl 2.332 1.552 0.985", "O 1.968 -2.038 0.646", "O 0.113 0.306 -1.392", "O -0.324 -2.314 -0.817", "H -0.275 2.638 -1.198", "H -2.132 0.993 -1.831", "H -2.704 0.294 1.708", "H -1.029 1.852 2.386", "H -0.398 -0.354 1.662", "H 1.746 -1.981 1.587", "H 2.161 -1.091 0.363", "H -0.133 -0.649 -1.276", "H 1.042 0.395 -0.938", "H -0.158 -2.931 -1.546", "H 0.503 -2.329 -0.267"]}, "notes_on_the_results": {"doubts": ["The highest point of the climb is held point 1, and no saddle, so the barrier is only a rough one."]}, "run_times": ["search by a learned potential (OrbMol-v2) plus a model of solvation, 2 runs (11 to 19 atoms): 164 to 920 s each on 16 vCPUs (AMD EPYC, Intel Xeon).", "convergence of saddles, with the descents to their ends, by B3LYP-D4 in C-PCM water, in PySCF, 7 runs (19 atoms): 238 to 1,210 s each on 8 vCPUs (AMD EPYC, Intel Xeon).", "relaxation of the lowest candidates by B3LYP-D4 in C-PCM water, in PySCF, 6 runs (19 atoms): 179 to 496 s each on 8 vCPUs (AMD EPYC, Intel Xeon).", "vibrations by B3LYP-D4 in C-PCM water, in PySCF, 9 runs (19 atoms): 268 to 552 s each on 16 vCPUs (AMD EPYC, Intel Xeon).", "def2-TZVPD single points in PySCF, in four functionals in SMD water, and in ωB97M-V also in C-PCM and a vacuum, 16 runs (2 to 19 atoms): 9 to 593 s each on 4 vCPUs (AMD EPYC, Intel Xeon).", "search by a learned potential (OrbMol-v2) plus a model of solvation, 4 runs (2 to 9 atoms): 9 to 202 s each on 4 vCPUs (AMD EPYC).", "relaxation of the lowest candidates by B3LYP-D4 in C-PCM water, in PySCF, 5 runs (2 to 11 atoms): 16 to 205 s each on 4 vCPUs (AMD EPYC, Intel Xeon).", "vibrations by B3LYP-D4 in C-PCM water, in PySCF, 5 runs (2 to 11 atoms): 7 to 135 s each on 4 vCPUs (AMD EPYC)."]}